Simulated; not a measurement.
{"formula": "MgCrTi(PO4)3", "space_group": "R3c", "property": "piezoelectric response", "method": {"name": "r²SCAN+U (U = 1 eV on Cr and 1.4 eV on Ti), from the Berry phases and stresses of strained cells, the Born charges and the vibrations at Γ, at 0 K, with those charges from Berry phases, and with the electronic permittivity in HSE06, in its magnetic order", "program": "dft", "known_error": "In our tests of r²SCAN on three crystals like wurtzite, d₃₃ was 2 to 20% from the measured one, and a soft crystal's coefficients, or those whose electrons' and atoms' parts largely cancel, can be much further off; none of those tests was on a magnet."}, "notes": ["Perturbation theory here doesn't take r²SCAN with spin, so the electronic permittivity, on which k² and g rest in part, is HSE06's. In our tests HSE06's electronic permittivity was 5% below the measured one in MnO, and 7 to 25% below PBEsol+U's in four oxides.", "The coefficients are the independent ones of one domain, in Voigt's notation, with x along a and y in the plane of a and b. e is for a held strain, and d for a free crystal. Both change sign in the inverted crystal.", "The remaining notes are on the crystal's structure and ground state.", "In our tests on oxides, the gap in r²SCAN with a U missed measured ones by 0.5 eV on average, and was about as often too wide as too narrow.", "r²SCAN+U can choose the wrong magnetic order, or give one to a crystal that really has none."], "caution": "The crystal's structure or ground state is in some doubt; see the notes after the results.", "structure": {"cell": {"a": 8.514, "c": 20.47}, "sites": [["Mg", "6a", 0, 0, 0.0003], ["Cr", "6a", 0, 0, 0.1398], ["Ti", "6a", 0, 0, 0.3549], ["P", "18b", 0.0002, 0.294, 0.2477], ["O", "18b", 0.0056, 0.1928, 0.3095], ["O", "18b", 0.0202, 0.1832, 0.924], ["O", "18b", 0.142, 0.4681, 0.8538], ["O", "18b", 0.1667, 0.4849, 0.2411]], "relaxed_in": "r²SCAN+U (U = 1 eV on Cr and 1.4 eV on Ti)", "starting_structure": "a calculated one from the Materials Project"}, "values": {"largest_longitudinal_e_C_per_m2": 0.19, "largest_longitudinal_d_pC_per_N": 1.2, "largest_shear_d_pC_per_N": 2.3, "size_of_hydrostatic_d_pC_per_N": 0.6, "largest_longitudinal_g_mV_m_per_N": 14.1, "largest_thickness_coupling_k2_percent": 0.2, "largest_shear_thickness_coupling_k2_percent": 0.4, "largest_clamped_film_e31f_C_per_m2": 0.12, "largest_harvesting_figure_GPa": 0.18, "e_C_per_m2": {"e15": -0.14, "e22": 0.06, "e31": -0.07, "e33": -0.1}, "d_pC_per_N": {"d15": -2.1, "d22": 0.4, "d31": -0.1, "d33": -0.4}, "elastic_constants_GPa": {"C11": 258, "C12": 115, "C13": 85.4, "C33": 206, "C44": 68.2, "C14": -2.2}}, "ground_state": {"method": "r²SCAN+U", "program": "dft", "energy_above_hull_meV_per_atom": 4, "magnetic_order": "ferromagnetic", "kind_of_order_is_decided_in_this_method": false}, "notes_on_the_results": {"notes": ["The longitudinal e is largest in size along (x, y, z) = (0.00, −0.80, 0.59), at −0.19 C/m². Of that, −0.05 comes from the electrons with the atoms held, and −0.14 from the atoms' shifts, to which the vibration at 346 cm⁻¹ (65% O, 16% Cr and 13% Ti, by kinetic energy) gives −0.20.", "A plate's most nearly longitudinal thickness vibration has a coupling k² of up to 0.2%, with the plate's normal along (x, y, z) = (0.00, −0.75, 0.66). Along it, the static permittivity with the cell held is 9.1, and the stiffness against stretching is 228 GPa. A shear thickness vibration's k² is up to 0.4%, with the normal along a. Its motion is along (x, y, z) = (0.00, 0.44, 0.90), with an e of 0.15 C/m² in size and a stiffness at zero field of 67.1 GPa. The static permittivity along that normal is 9.6.", "In a film that its substrate holds in the plane, the transverse coefficient e₃₁,f, which is the charge on its faces for a stretch in the plane, is up to 0.12 C/m² in size, with the film's normal along (x, y, z) = (0.48, 0.67, 0.56). With that normal, e₃₁,f is +0.12 C/m² for a stretch along (x, y, z) = (−0.07, −0.61, 0.79), against +0.03 for one across that. Of the +0.12, +0.01 comes from the electrons with the atoms held, and +0.11 from the atoms' shifts, to which the vibration at 346 cm⁻¹ (65% O, 16% Cr and 13% Ti, by kinetic energy) gives +0.22. The harvesting figure e₃₁,f²/ε is up to 0.18 GPa, with the normal along (x, y, z) = (0.46, 0.67, 0.57), where the film's relative permittivity is 9.3.", "In size, the largest longitudinal d is 1.2 pC/N, along (x, y, z) = (0.00, −0.84, 0.54). The largest voltage coefficient g of a plate with electrodes on its faces, which is d over the free crystal's permittivity, both along its normal, is 14.1 mV m/N, along (x, y, z) = (0.00, −0.82, 0.57). The largest shear coefficient of any cut is 2.3 pC/N in size, with the field along a, and the shear in a plane that contains the field. The hydrostatic coefficient, which is the polarisation that an equal pressure on all sides gives, is 0.6 pC/N in size. For a field along the polar axis, in whichever sense gives the larger result, the least of the three principal strain coefficients is 0.1 pC/N. That is no further from zero than its error of 0.8 pC/N, so its sign isn't settled.", "For comparison, the crystal was relaxed again and calculated wholly in PBEsol, with a U of 2.8 eV on Cr. Its volume there is 0.2% larger. Its gap on the k-mesh is then 2.23 eV. That gives a largest longitudinal e of 0.22 C/m² and d of 1.4 pC/N. That relaxation, and any run in PBEsol with phonons or Berry phases, count in this record's times, but not in its values.", "The remaining notes are on the crystal's structure and ground state.", "The magnetic order is undecided, since the lowest states are too close to rank with confidence."]}, "run_times": {"this_property": ["r²SCAN+U finite-difference Γ-point phonons with their ground state (36 atoms, 50 k-points, spin-polarised): 32 min on 16 vCPUs (Intel Xeon).", "r²SCAN+U single point with Berry-phase polarisation, 41 runs (36 atoms, spin-polarised): from 25 s (3×3×3 k-mesh) to 2.6 min (4×4×4 k-mesh) on 16 vCPUs (Intel Xeon), summing to 54 min.", "r²SCAN+U single point with Berry-phase polarisation (36 atoms, 3×3×3 k-mesh, spin-polarised): 90 s on 4 vCPUs (Intel Xeon).", "HSE06 single point (36 atoms, 16 k-points, spin-polarised): 86 s on 16 vCPUs (Intel Xeon).", "HSE06 DFPT permittivity and Born charges with their ground state (36 atoms, 16 k-points, further k-points of its own for the field's response, spin-polarised): 12 min on 32 vCPUs (Intel Xeon).", "PBEsol+U single point (36 atoms, 3×3×3 k-mesh, spin-polarised): 47 s on 4 vCPUs (Intel Xeon).", "PBEsol+U single point (36 atoms, 98 k-points, spin-polarised): 28 s on 16 vCPUs (Intel Xeon).", "PBEsol+U relaxation (36 atoms, 3×3×3 k-mesh, spin-polarised, 6 steps): 22 s on 16 vCPUs (Intel Xeon).", "PBEsol+U single point with band energies, 2 runs (36 atoms, 98 k-points, spin-polarised): 42 s (bands at 20 k-points) and 50 s (bands at 36 k-points) on 16 vCPUs (Intel Xeon).", "PBEsol+U DFPT Γ-point phonons, permittivity and Born charges with their ground state (36 atoms, 50 k-points, further k-points of its own for the field's response, spin-polarised): 12 min on 16 vCPUs (Intel Xeon).", "PBEsol+U single point with Berry-phase polarisation, 5 runs (36 atoms, 3×3×3 k-mesh, spin-polarised): 56 to 86 s each on 4 vCPUs (Intel Xeon), summing to 6.6 min.", "Together these used 34 vCPU-hours."]}}